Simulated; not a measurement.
{"material": "amorphous SiO₂/largely crystalline HfO₂ with an oxide layer of 75% P and 25% Sr", "family": "dipole layers between amorphous silica and largely crystalline hafnia", "design": {"dopant": "Sr", "codopant": "P", "share": 75}, "added_cations_1e14_per_cm2": {"P": 5.44, "Sr": 1.81}, "method": "Learned potentials made this structure. NEP89 quenched the two films, and PET-MAD relaxed them, and then, with every mass set to 25 u, melted the middle of the stack at 5000 K, held it at 3200 K for 4.5 ps, cooled it to 1400 K in 9 ps and then to 100 K, and relaxed it. r²SCAN at 500 eV (PAW, Γ point, dipole correction) then relaxed it for up to 12 steps, towards 0.12 eV/Å. Atoms tagged 0 stayed where the potentials put them, and those tagged 2 moved as one body. The undoped stacks' and crystalline oxides' values were calculated beforehand in the DFT code, with the same PAW files. A threshold shift is the vacuum step of a blank, which is the same stack with a layer of HfO₂, less this stack's. In trials with P alone, no chain of bonds joined the silica to the hafnia in 3 of 16 cells. The shift of such a cell is that of two separate faces with the oxide between them, and not of a bonded gate stack.", "check_against_measurements": "This method missed its check: for six elements, differences between mean shifts were 0.32 V off, where 0.25 was allowed and predicting no change gives 0.44. That supports a large change's direction, and not its size. The other quantities are unchecked. No measured shift was compared for P. Measured with Sr alone, in other stacks: the most negative of five caps of unknown dose (Kirsch et al., Applied Physics Letters, 2008), whose shifts were 0.25 to 0.6 V in size (Sivasubramani et al., VLSI Symposium 2007).", "limits": "There is no silicon channel, gate metal or fixed charge, and the layer was put at the interface by hand. The potentials have no explicit long-range electrostatics. PET-MAD's energies favour large dipoles more than r²SCAN's do, so it probably exaggerates differences between layers. The slab's free faces can set its gap. The melt's height is fixed by an assumed volume for each oxide, which the added thickness mostly repeats.", "note": "This is one small glass. Its step scatters from glass to glass by 0.6 to 1.2 V, depending on the layer, so only the mean of many is a prediction. A state's shares are as the DFT code divides it among the atoms, and another division would give other shares.", "zero_of_the_shifts": "The blank only adds HfO₂ to HfO₂, which should shift nothing, yet its vacuum step lies 0.26 ± 0.05 V from that of the stack with no layer, for an unknown cause. So the zero of these shifts is unsure by about that much, and those from the blank were mostly more negative than the measured ones.", "threshold_shift_of_all_cells_V": {"mean": -0.526, "standard_error": 0.096, "cells": 126, "mean_from_the_stack_with_no_layer": -0.262}, "r2SCAN": {"vacuum_step_hafnia_less_silica_eV": -1.242, "slab_gap_eV": 4.423, "highest_filled_state_shares": {"Si": 0.01, "O": 0.95, "Hf": 0.03, "P": 0.0, "Sr": 0.0}, "lowest_empty_state_shares": {"Si": 0.0, "O": 0.39, "Hf": 0.61, "P": 0.0, "Sr": 0.0}, "threshold_shift_V": -0.671, "largest_force_left_eV_per_angstrom": 0.105, "dopants": {"P": {"effective_coordination_number": 3.92, "oxygen_bond_angstrom": 1.537, "share_of_its_oxygens_on_Si": 0.17, "share_of_its_oxygens_on_Hf": 0.61}, "Sr": {"effective_coordination_number": 5.6, "oxygen_bond_angstrom": 2.614, "share_of_its_oxygens_on_Si": 0.15, "share_of_its_oxygens_on_Hf": 0.54}}, "Si_O_Si_bridges": 45, "oxygens_on_one_Si": 7, "O_O_bonds": 0}, "structure_from_the_learned_potentials": {"cell_angstrom": [10.5, 10.5, 30.0], "elements": "Si Si O O O O Si Si O Si Si Si O O Si O O O O O Si Si Si O Si Si O O Si Si O Si O O O O O Si Si O O O O O O O O O O O Si O Si O O O Si O O O Si O O O O O O O O Si Si O O O O O O O O Hf Hf O Hf Hf O O Hf O O Hf Hf O O O Hf O O O O O O O Hf O O Hf Hf Hf Hf O O Hf Hf O O O Hf Hf O O O O O O Hf O O Hf Hf O O O O Hf O O Hf O O O Hf O Hf O O P O O O P O P O Sr O P P Sr P O O O O O O O O O O", "tags": "0101000101110111110101010110000011101111000110111011010110100001100110101222221122222221122112121212111111122221122122211121221212122111112211111111111111111111111111111", "positions_angstrom": [[0.085, 1.847, 6.281], [1.018, 8.066, 9.308], [5.733, 1.923, 8.944], [1.546, 2.7, 11.459], [9.48, 2.924, 5.65], [9.494, 8.159, 6.221], [8.336, 3.964, 6.277], [1.23, 8.008, 12.456], [6.788, 7.422, 5.991], [3.184, 2.827, 11.562], [6.863, 1.268, 9.86], [3.65, 8.942, 13.792], [6.843, 3.628, 5.702], [4.322, 6.212, 11.15], [4.93, 7.719, 11.145], [3.387, 4.235, 12.454], [6.522, 7.902, 11.347], [10.25, 7.885, 12.992], [8.656, 5.58, 6.172], [7.803, 3.921, 12.254], [0.212, 9.227, 6.572], [0.664, 4.006, 10.977], [4.4, 2.756, 8.549], [10.262, 4.728, 12.118], [8.275, 7.118, 6.653], [8.908, 7.041, 9.638], [1.273, 8.521, 10.866], [4.267, 8.167, 5.21], [3.259, 9.254, 5.96], [3.869, 7.798, 8.328], [1.657, 8.867, 5.849], [5.261, 3.991, 5.963], [5.836, 2.652, 13.607], [8.244, 6.251, 13.202], [2.1, 6.601, 12.566], [4.216, 2.88, 5.338], [4.286, 8.558, 12.338], [4.841, 1.256, 13.766], [8.704, 5.251, 12.069], [3.741, 3.046, 10.023], [1.594, 2.156, 5.732], [10.28, 0.24, 6.085], [2.362, 7.375, 8.756], [4.695, 8.209, 9.635], [2.054, 8.898, 13.529], [8.092, 7.309, 8.273], [8.38, 1.612, 9.415], [3.899, 1.683, 12.421], [6.64, 1.804, 11.354], [3.715, 9.208, 7.53], [7.14, 2.565, 12.676], [8.825, 8.49, 10.356], [5.203, 6.975, 5.889], [8.388, 5.838, 10.568], [8.313, 3.641, 7.857], [6.254, 0.17, 13.864], [7.473, 9.126, 10.909], [0.012, 2.103, 7.883], [10.461, 6.832, 9.288], [4.516, 6.73, 7.329], [3.172, 1.799, 6.009], [5.078, 5.465, 5.263], [3.427, 1.845, 7.62], [1.849, 5.053, 10.517], [10.104, 3.612, 9.844], [3.462, 0.288, 5.453], [4.916, 3.97, 7.576], [3.908, 10.466, 14.124], [6.746, 10.15, 9.893], [9.313, 2.744, 8.751], [2.908, 5.589, 11.634], [0.502, 9.185, 8.191], [7.701, 0.461, 18.872], [4.286, 4.398, 22.977], [1.809, 2.642, 24.735], [4.618, 6.148, 24.789], [9.868, 2.64, 24.79], [1.809, 6.145, 24.736], [6.141, 1.574, 17.139], [4.128, 9.731, 19.23], [3.175, 9.644, 23.262], [7.058, 9.646, 24.734], [5.763, 7.894, 24.364], [0.511, 4.39, 24.365], [4.285, 0.896, 22.978], [1.758, 7.895, 22.776], [0.51, 7.891, 24.364], [4.979, 1.041, 19.464], [8.204, 6.17, 21.039], [0.514, 0.891, 24.365], [8.426, 9.643, 23.262], [0.899, 1.804, 16.962], [8.818, 4.274, 19.362], [9.538, 0.892, 22.977], [4.192, 2.995, 19.553], [7.008, 7.891, 22.777], [2.923, 9.761, 21.037], [1.809, 9.643, 24.735], [8.504, 1.27, 16.633], [7.06, 6.146, 24.736], [2.787, 8.071, 19.016], [8.041, 7.978, 19.082], [7.244, 4.253, 20.628], [6.094, 4.178, 18.696], [5.693, 2.898, 20.878], [1.572, 0.902, 20.762], [1.658, 8.019, 20.688], [3.174, 6.147, 23.262], [5.76, 0.894, 24.364], [4.617, 9.644, 24.789], [7.056, 2.643, 24.734], [6.654, 0.96, 20.717], [9.032, 7.462, 14.55], [9.868, 6.141, 24.787], [1.758, 4.394, 22.779], [3.365, 4.676, 18.953], [8.425, 2.641, 23.263], [8.425, 6.142, 23.262], [4.615, 2.647, 24.79], [10.494, 10.082, 17.943], [5.295, 8.2, 18.579], [1.876, 5.69, 15.878], [9.536, 4.39, 22.978], [8.129, 9.723, 21.12], [3.175, 2.646, 23.262], [7.008, 0.893, 22.778], [8.107, 2.472, 21.158], [5.76, 4.395, 24.366], [9.136, 6.168, 19.01], [7.005, 4.395, 22.779], [10.46, 7.56, 19.737], [1.758, 0.896, 22.777], [9.536, 7.893, 22.975], [6.737, 7.89, 20.646], [7.213, 7.436, 15.487], [2.945, 6.479, 21.057], [5.735, 8.111, 16.437], [2.881, 2.436, 20.976], [4.286, 7.896, 22.976], [9.868, 9.641, 24.789], [9.401, 9.424, 19.547], [0.373, 9.738, 20.883], [4.042, 6.43, 19.317], [4.323, 8.056, 15.005], [8.249, 1.562, 13.468], [4.604, 1.376, 16.789], [0.082, 5.67, 17.632], [6.319, 4.15, 16.145], [8.535, 9.665, 14.509], [0.812, 0.88, 18.117], [0.183, 1.57, 19.402], [6.358, 4.994, 17.377], [6.936, 9.744, 16.83], [9.462, 3.441, 16.833], [5.681, 6.196, 20.461], [0.467, 6.139, 16.171], [7.78, 0.064, 13.593], [3.948, 4.558, 15.252], [7.392, 0.591, 17.327], [4.276, 10.415, 17.084], [5.191, 6.073, 17.234], [3.858, 2.446, 17.559], [0.095, 7.63, 15.995], [5.588, 9.546, 20.762], [7.969, 10.013, 12.165], [2.212, 0.452, 18.78], [9.879, 5.482, 15.258], [4.423, 1.888, 15.341], [7.677, 5.749, 17.569]]}, "structure_after_r2SCAN": {"cell_angstrom": [10.5, 10.5, 30.0], "elements": "Si Si O O O O Si Si O Si Si Si O O Si O O O O O Si Si Si O Si Si O O Si Si O Si O O O O O Si Si O O O O O O O O O O O Si O Si O O O Si O O O Si O O O O O O O O Si Si O O O O O O O O Hf Hf O Hf Hf O O Hf O O Hf Hf O O O Hf O O O O O O O Hf O O Hf Hf Hf Hf O O Hf Hf O O O Hf Hf O O O O O O Hf O O Hf Hf O O O O Hf O O Hf O O O Hf O Hf O O P O O O P O P O Sr O P P Sr P O O O O O O O O O O", "tags": "0101000101110111110101010110000011101111000110111011010110100001100110101222221122222221122112121212111111122221122122211121221212122111112211111111111111111111111111111", "positions_angstrom": [[0.085, 1.847, 6.281], [1.014, 8.067, 9.294], [5.733, 1.923, 8.944], [1.495, 2.811, 11.421], [9.48, 2.924, 5.65], [9.494, 8.159, 6.221], [8.336, 3.964, 6.277], [1.14, 8.135, 12.448], [6.788, 7.422, 5.991], [3.127, 2.959, 11.499], [6.864, 1.296, 9.868], [3.53, 9.202, 13.69], [6.843, 3.628, 5.702], [4.221, 6.37, 11.254], [4.876, 7.851, 11.167], [3.289, 4.344, 12.439], [6.465, 7.977, 11.42], [10.166, 8.039, 13.003], [8.656, 5.58, 6.172], [7.728, 4.046, 12.238], [0.212, 9.227, 6.572], [0.59, 4.107, 10.977], [4.4, 2.756, 8.549], [10.192, 4.814, 12.136], [8.275, 7.118, 6.653], [8.89, 7.086, 9.644], [1.237, 8.542, 10.843], [4.267, 8.167, 5.21], [3.259, 9.254, 5.96], [3.869, 7.798, 8.328], [1.657, 8.867, 5.849], [5.261, 3.991, 5.963], [5.799, 2.788, 13.583], [8.165, 6.383, 13.202], [2.016, 6.722, 12.663], [4.216, 2.88, 5.338], [4.205, 8.817, 12.254], [4.727, 1.499, 13.701], [8.637, 5.361, 12.09], [3.706, 3.162, 9.971], [1.594, 2.156, 5.732], [10.28, 0.24, 6.085], [2.362, 7.375, 8.756], [4.711, 8.222, 9.616], [1.946, 9.153, 13.408], [8.092, 7.309, 8.273], [8.388, 1.614, 9.425], [3.874, 1.801, 12.298], [6.614, 1.892, 11.329], [3.715, 9.208, 7.53], [7.084, 2.682, 12.638], [8.783, 8.521, 10.383], [5.203, 6.975, 5.889], [8.345, 5.906, 10.575], [8.313, 3.641, 7.857], [6.175, 0.34, 13.819], [7.445, 9.171, 10.956], [0.012, 2.103, 7.883], [10.438, 6.856, 9.291], [4.516, 6.73, 7.329], [3.172, 1.799, 6.009], [5.078, 5.465, 5.263], [3.427, 1.845, 7.62], [1.756, 5.199, 10.553], [10.064, 3.672, 9.83], [3.462, 0.288, 5.453], [4.916, 3.97, 7.576], [3.85, 10.689, 14.129], [6.735, 10.184, 9.923], [9.313, 2.744, 8.751], [2.806, 5.723, 11.678], [0.502, 9.185, 8.191], [7.18, 1.142, 18.671], [3.66, 5.171, 22.79], [1.183, 3.415, 24.548], [3.992, 6.92, 24.601], [9.242, 3.413, 24.602], [1.183, 6.918, 24.548], [5.642, 2.179, 16.933], [3.597, 10.429, 19.038], [2.549, 10.417, 23.074], [6.432, 10.419, 24.546], [5.137, 8.666, 24.176], [-0.114, 5.163, 24.177], [3.66, 1.668, 22.791], [1.132, 8.668, 22.589], [-0.115, 8.664, 24.176], [4.46, 1.756, 19.244], [7.612, 6.951, 20.871], [-0.112, 1.664, 24.177], [7.8, 10.416, 23.074], [0.423, 2.425, 16.706], [8.269, 4.993, 19.323], [8.912, 1.665, 22.79], [3.627, 3.656, 19.356], [6.382, 8.664, 22.589], [2.335, 10.542, 20.85], [1.183, 10.416, 24.548], [8.002, 1.869, 16.414], [6.434, 6.919, 24.549], [2.256, 8.804, 18.843], [7.504, 8.682, 18.873], [6.615, 4.999, 20.474], [5.61, 4.733, 18.538], [5.07, 3.62, 20.736], [0.974, 1.667, 20.567], [1.111, 8.797, 20.505], [2.548, 6.92, 23.075], [5.135, 1.666, 24.177], [3.991, 10.417, 24.601], [6.43, 3.416, 24.546], [6.085, 1.695, 20.532], [8.828, 7.743, 14.492], [9.243, 6.914, 24.599], [1.132, 5.167, 22.591], [2.858, 5.357, 18.773], [7.799, 3.414, 23.076], [7.799, 6.915, 23.074], [3.989, 3.42, 24.603], [10.005, 10.736, 17.768], [4.808, 8.851, 18.493], [1.592, 6.324, 16.104], [8.91, 5.162, 22.791], [7.541, 10.451, 20.92], [2.549, 3.419, 23.074], [6.382, 1.666, 22.59], [7.494, 3.201, 20.974], [5.134, 5.168, 24.178], [8.618, 6.867, 18.936], [6.379, 5.168, 22.592], [9.911, 8.306, 19.605], [1.132, 1.669, 22.59], [8.91, 8.666, 22.787], [6.146, 8.622, 20.408], [6.95, 7.893, 15.332], [2.362, 7.224, 20.875], [5.492, 8.546, 16.313], [2.29, 3.178, 20.778], [3.661, 8.669, 22.788], [9.242, 10.414, 24.601], [8.842, 10.148, 19.362], [-0.211, 10.508, 20.699], [3.471, 7.124, 19.153], [4.1, 8.279, 14.914], [8.208, 1.7, 13.395], [4.106, 1.997, 16.578], [-0.317, 6.195, 17.758], [5.861, 4.78, 16.004], [8.482, 9.926, 14.566], [0.31, 1.543, 17.886], [-0.37, 2.305, 19.111], [5.885, 5.585, 17.256], [6.438, 10.341, 16.667], [8.981, 4.008, 16.959], [5.125, 6.859, 20.28], [0.146, 6.646, 16.327], [7.702, 0.235, 13.59], [3.436, 5.064, 15.228], [6.886, 1.211, 17.119], [3.715, 11.084, 16.964], [4.739, 6.67, 17.164], [3.398, 3.159, 17.258], [-0.313, 8.098, 16.087], [5.004, 10.285, 20.599], [7.932, 10.052, 12.217], [1.687, 1.184, 18.612], [9.672, 5.885, 15.361], [3.996, 2.341, 15.082], [7.183, 6.375, 17.484]]}, "run_times": ["melt and quench of 2 cells with the learned potential PET-MAD, 64 runs (169 atoms): 3,320 to 8,867 s each on 4 vCPUs (AMD EPYC).", "r²SCAN relaxation, 127 runs (169 atoms): 142 to 1,340 s each on 16 vCPUs (AMD EPYC, Intel Xeon).", "HSE06 single point, 4 runs (169 atoms): 420 to 1,516 s each on 16 vCPUs (AMD EPYC, Intel Xeon)."]}